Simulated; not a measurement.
{"formula": "AgMgPdF6", "space_group": "C2/c", "property": "orbital make-up of the electronic states", "method": {"name": "r²SCAN, with Löwdin's projections of the states", "program": "our DFT code", "known_error": "In our tests on 61 crystals, our DFT code and VASP agreed within 0.05 eV on a centre and 1 point on a share nine times in ten, but another choice of orbitals often changes a share by 10 to 60% of itself, and typically moves a centre by 0.1 eV, or by 0.3 for an early metal's d and 0.7 for a metal's p."}, "notes": ["Our DFT code projects the states on free atoms' orbitals, made orthogonal by Löwdin's method, and our own script averages over energy, so counts and shares are approximate.", "A shell's centre is the mean energy of the middle 80% of its filled states, over all its element's atoms, and its marks are the means around their 10% and 90% points. Its count includes its share of the bonds, so a formally empty shell has one too.", "What a shell has below the lowest energy that is counted, as in the 2s bands of N, O and F, is left out, so its count can be short.", "Energies are from the valence-band top, and states are counted down to −12 eV. A shell may have gaps between its marks, so its centre is a mean and needn't be a level. Weight in a distant band can pull a mark far out, and the centre too.", "The shares of the highest filled and the lowest empty state are means over any states that are degenerate with them. Those within 0.3 eV can differ, since a flatter band nearby can outweigh that state.", "The rest of the states lies in shells that aren't named, such as most elements' outer s, or in no orbital, as between the atoms. Most metals' empty p shells aren't projected on, so their neighbours' counts and shares take in part of that weight.", "The remaining notes are on the crystal's structure and ground state.", "r²SCAN can choose the wrong magnetic order, or give one to a crystal that really has none."], "caution": "The crystal's structure or ground state is in some doubt; see the notes after the results.", "structure": {"cell": {"a": 5.424, "b": 9.112, "c": 10.096, "beta": 90.45}, "sites": [["Ag", "4a", 0, 0, 0], ["Mg", "4e", 0, 0.3252, 0.25], ["Pd", "4e", 0, 0.6611, 0.25], ["F", "8f", 0.1401, 0.4962, 0.1466], ["F", "8f", 0.1574, 0.1801, 0.1366], ["F", "8f", 0.1765, 0.1842, 0.6479]], "relaxed_in": "r²SCAN", "starting_structure": "a calculated one from the Alexandria database"}, "values": {"filled_shells": {"Ag 4d": {"electrons_per_atom": 9.8, "centre_eV": -1.24, "lower_mark_eV": -2.9, "upper_mark_eV": -0.5}, "Pd 4d": {"electrons_per_atom": 8.0, "centre_eV": -3.51, "lower_mark_eV": -6.8, "upper_mark_eV": -1.4}, "F 2p": {"electrons_per_atom": 5.7, "centre_eV": -4.7, "lower_mark_eV": -6.4, "upper_mark_eV": -2.7}}, "shares_within_0.3_eV_of_the_valence_band_top_percent": {"Ag 4d": 55, "F 2p": 28, "Pd 4d": 15, "the rest": 2}, "shares_within_0.3_eV_of_the_conduction_band_bottom_percent": {"Pd 4d": 49, "F 2p": 39, "Ag 4d": 8, "the rest": 4}, "shares_of_the_highest_filled_state_percent": {"Ag 4d": 49, "F 2p": 33, "Pd 4d": 16, "the rest": 2}, "shares_of_the_lowest_empty_state_percent": {"Pd 4d": 56, "F 2p": 40, "the rest": 4}, "other_spins_edge_below_the_valence_band_top_eV": 0.33, "other_spins_edge_above_the_conduction_band_bottom_eV": 0.6, "top_and_bottom_have_opposite_spins": false}, "ground_state": {"method": "r²SCAN", "program": "our DFT code", "energy_above_hull_meV_per_atom": 66, "magnetic_order": "ferromagnetic", "kind_of_order_is_decided_in_this_method": null}, "notes_on_the_results": {"notes": ["The remaining notes are on the crystal's structure and ground state.", "The crystal's relaxation began in space group P-31c with 18 atoms in the primitive cell, and didn't keep that symmetry.", "Without a U, the gap in r²SCAN of a compound with moments on an open d shell can be several times too narrow.", "An antiferromagnet with a longer period may be lower."]}, "run_times": {"this_property": ["Our DFT code, r²SCAN single point with density of states (18 atoms, 147 k-points, 864-point k-mesh for the density of states, spin-polarised): 2.2 min on 16 vCPUs (Intel Xeon)."]}}